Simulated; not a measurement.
{"formula": "La2Ni3RhGe4", "space_group": "P-4m2", "property": "magnetic ground state among collinear orders", "method": {"name": "r²SCAN", "program": "dft", "known_error": "On metals of V to Ni other than oxides and halides in our tests, it told rightly whether a magnet has a net moment or is an antiferromagnet in 82 of 96, made strong magnets' net moments 14% too large on average, and gave moments to 13 of 22 that have no magnetic order. Its competing phases and elements may have used any of our builds. Put on one zero, their energies agreed within 0.13 meV per atom in nine of ten, but about one magnetic run in fifty ended in another state."}, "notes": ["The moments are spins alone, and a site's is that within a sphere whose radius is about 0.4 of its atom's shortest bond.", "A label such as Ni1 counts that element's sites, in the structure's order.", "The polarisation is averaged over about 0.1 eV.", "Moments that are too large can reverse the polarisation's sign, as they do in iron.", "In our tests r²SCAN made most magnetic metals' net moments too large, a few by over half. A weak moment can be several times too large, and even a large one may not be real."], "caution": "Some of these results are doubtful; see the notes after them.", "values": {"magnetic_order": "ferromagnetic", "kind_of_order_is_decided_in_this_method": false, "net_moment_μB_per_formula_unit": 0.64, "magnetisation_T": 0.043, "site_moments_μB": {"Ni1": 0.43, "Rh": 0.2}, "spin_polarisation_at_fermi_level_percent": 12, "list_of_orders": [{"order": "parallel spins", "energy_meV_per_magnetic_atom": 0}, {"order": "spins opposed in all of the Ni1–Ni1 pairs at 4.19 Å and none at 9.91 Å (no moment on Rh)", "energy_meV_per_magnetic_atom": 0.6}, {"order": "spins opposed in none of the Ni1–Ni1 pairs at 4.19 Å and all at 9.91 Å", "energy_meV_per_magnetic_atom": 0.8}, {"order": "spins opposed in all of the Ni1–Ni1 pairs at 4.19 Å and all at 9.91 Å (no moment on Rh)", "energy_meV_per_magnetic_atom": 3.1}]}, "structure": {"cell": {"a": 4.192, "c": 9.908}, "sites": [["La", "2g", 0, 0.5, 0.2564], ["Ni", "1a", 0, 0, 0], ["Ni", "2g", 0, 0.5, 0.6212], ["Rh", "1b", 0.5, 0.5, 0], ["Ge", "1c", 0.5, 0.5, 0.5], ["Ge", "1d", 0, 0, 0.5], ["Ge", "2g", 0, 0.5, 0.8677]], "relaxed_in": "r²SCAN", "starting_structure": "a calculated one from the Alexandria database"}, "ground_state": {"method": "r²SCAN", "program": "dft", "energy_above_hull_meV_per_atom": 18}, "notes_on_the_results": {"notes": ["By their coarse meshes of k-points, the list's energies can be several meV off.", "The magnetic order is undecided, since the lowest states are too close to rank with confidence. One of them has opposed spins and no net moment, and the values are for another. DFT often gives a metal weak moments that the real one lacks, so this one's may not be real.", "This is the lowest state found from 11 collinear starts. The list's distances and energies, per magnetic atom, are from rougher runs with fewer k-points, on the structure relaxed from parallel spins. With the two compared states relaxed and with the full k-points, the best other state lies 2.5 meV per magnetic atom higher. The list leaves out the state without moments, which lies at +24. The atoms that count as magnetic here are 1/3 of the Ni."]}}